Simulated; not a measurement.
{"formula": "Mg3ZrCo8", "space_group": "R3m", "property": "orbital make-up of the electronic states", "method": {"name": "r²SCAN, with Löwdin's projections of the states", "program": "our DFT code", "known_error": "In our tests on 61 crystals, our DFT code and VASP agreed within 0.05 eV on a centre and 1 point on a share nine times in ten, but another choice of orbitals often changes a share by 10 to 60% of itself, and typically moves a centre by 0.1 eV, or by 0.3 for an early metal's d and 0.7 for a metal's p."}, "notes": ["Our DFT code projects the states on free atoms' orbitals, made orthogonal by Löwdin's method, and our own script averages over energy, so counts and shares are approximate.", "A shell's centre is the mean energy of the middle 80% of its filled states, over all its element's atoms, and its marks are the means around their 10% and 90% points. Its count includes its share of the bonds, so a formally empty shell has one too.", "Energies are from the Fermi level, and states are counted down to −12 eV, or −17 for Zr 4d. A shell may have gaps between its marks, so its centre is a mean and needn't be a level. Weight in a distant band can pull a mark far out, and the centre too.", "Densities of states are of both spins, and are converged to about 5%, except beside narrow peaks and in dips. Those at the Fermi level are averaged over about 0.1 eV, so beside a steep edge they take in its tail.", "The rest of the states lies in shells that aren't named, such as most elements' outer s, or in no orbital, as between the atoms. Most metals' empty p shells aren't projected on, so their neighbours' counts and shares take in part of that weight.", "The remaining notes are on the crystal's structure and ground state.", "r²SCAN puts the magnetic metals Cr, Fe and Co too low in energy beside many of their compounds, so one that has been made can seem unstable, most of all where that element is among its competing phases.", "r²SCAN can give a metal moments that are too large, or that the real one lacks, and can choose the wrong order."], "structure": {"cell": {"a": 4.852, "c": 23.707}, "sites": [["Mg", "3a", 0, 0, 0], ["Mg", "3a", 0, 0, 0.1227], ["Mg", "3a", 0, 0, 0.4943], ["Zr", "3a", 0, 0, 0.6216], ["Co", "3a", 0, 0, 0.3097], ["Co", "3a", 0, 0, 0.8085], ["Co", "9b", 0.167, 0.833, 0.8925], ["Co", "9b", 0.1662, 0.8338, 0.3928]], "relaxed_in": "r²SCAN", "starting_structure": "a guess, made by putting other elements into a known structure and scaling its cell"}, "values": {"filled_shells": {"Zr 4d": {"electrons_per_atom": 3.4, "centre_eV": -2.6, "lower_mark_eV": -4.8, "upper_mark_eV": -0.6}, "Co 3d": {"electrons_per_atom": 7.8, "centre_eV": -2.71, "lower_mark_eV": -4.4, "upper_mark_eV": -1.0}}, "states_at_the_fermi_level_per_eV_per_atom": 0.87, "mean_states_per_eV_per_atom_in_ranges_from_the_fermi_level": {"−1.5 to 0 eV": 0.81, "−0.3 to 0 eV": 0.71, "0 to 0.3 eV": 0.99, "0 to 1.5 eV": 0.92}, "shares_at_the_fermi_level_percent": {"Co 3d": 79, "Zr 4d": 6, "the rest": 15}, "states_at_the_fermi_level_per_eV_per_atom_of_its_element": {"Zr 4d": 0.66, "Co 3d": 1.04}}, "ground_state": {"method": "r²SCAN", "program": "our DFT code", "energy_above_hull_meV_per_atom": 11, "magnetic_order": "ferromagnetic"}, "notes_on_the_results": {"notes": ["Within 1.5 eV of the Fermi level the density of states, per eV and atom and averaged over about 0.1 eV, is highest (1.41) at +0.75 eV. It stays above half of that from +0.53 to +1.48 eV. Within 1.5 eV of the Fermi level it is lowest (0.60) at −0.45 eV."]}, "run_times": {"this_property": ["Our DFT code, r²SCAN single point with density of states (12 atoms, 9×9×9 k-mesh, 16×16×16 k-mesh for the density of states, spin-polarised): 3.1 min on 16 vCPUs (Intel Xeon)."]}}